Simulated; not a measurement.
{"formula": "In2O3", "space_group": "Ia-3", "property": "point defect", "of": {"defect": "S on O's site"}, "method": {"name": "HSE06 supercell at one k-point, with the atoms relaxed from where r²SCAN left them after a search in PBEsol, and corrected for its size, with r²SCAN's changes of energy in a larger supercell of 160 atoms", "program": "VASP 6.6.1, with our DFT code for the band gap and the permittivities, and pydefect 0.10.1 for the correction", "known_error": "This sort of defect wasn't checked systematically, but donors' levels deeper than 0.1 eV were 0.3 eV from measured ones on average, and anion vacancies' 0.5 eV; those tests had no larger supercell and no relaxation in the hybrid."}, "notes": ["No charge more positive than +4 was calculated, though it may reach one, so a level may be missing. An electron that might trap itself beside it wasn't sought. Only the nearest neighbours are listed, so longer bonds may be left out.", "The remaining notes are on the crystal's structure and ground state.", "The gap of an oxide of Zn, Cd, In or tetravalent Sn in r²SCAN is often half the real one."], "caution": "Some of these results are doubtful; see the notes after them.", "values": {"host_band_gap_eV": 2.6, "stable_charges": [4, 2, 0], "further_charges_may_be_stable": true, "transition_levels": [{"charges": "+4/+2", "above_valence_band_eV": 1.14, "below_conduction_band_eV": 1.45}, {"charges": "+2/0", "above_valence_band_eV": 1.54, "below_conduction_band_eV": 1.06}]}, "structure": {"cell": {"a": 10.158}, "sites": [["In", "8a", 0, 0, 0], ["In", "24d", 0.2839, 0, 0.25], ["O", "48e", 0.0954, 0.1402, 0.6321]], "relaxed_in": "r²SCAN", "starting_structure": "a measured one from the Crystallography Open Database"}, "ground_state": {"method": "r²SCAN", "program": "our DFT code", "energy_above_hull_meV_per_atom": 0, "magnetic_order": "none"}, "notes_on_the_results": {"notes": ["Charges from +4 to −2 were calculated, in a supercell of 80 atoms whose images lie 10.2 Å apart. There, at one mean-value k-point, away from Γ, VASP relaxed 48 defect structures with PBEsol, and then, with r²SCAN, the best at each charge that the defect held. A relaxation stops, often at its first step in the second functional, once it is predicted to gain under 4 meV more in the first or 8 meV in the second, and that gain is counted. One that runs out of steps may have up to 50 meV left. The size correction (after Kumagai and Oba) uses a static permittivity of 10.5.", "VASP then relaxed the perfect cell and six of the defect's structures in HSE06, on the same lattice. The perfect cell's atoms hardly moved. The valence-band top is the perfect cell's highest level, moved by r²SCAN's step from its k-point to the true top, and the gap of 2.6 eV is HSE06's by our DFT code.", "With r²SCAN, VASP also relaxed the states that are stable or nearly so in a larger supercell, of 160 atoms whose images lie 14.4 Å apart, and corrected them likewise. That changed their energies by +0.03 eV at +4, +0.14 eV at +3, +0.04 eV at +2, 0.00 eV at +1 and −0.04 eV at 0. HSE06 wasn't run in that cell, and its energies at those charges are given the same changes.", "As the Fermi level rises through the gap, the defect's charge goes from +4 to +2, then 0. (+4/+2) lies 1.14 eV above the valence-band top and 1.45 eV below the conduction-band bottom. It takes more than one electron at once (negative U), and there the charge +3 lies 1.23 eV higher. (+2/0) lies 1.54 eV above the valence-band top and 1.06 eV below the conduction-band bottom. It takes more than one electron at once (negative U), and there the charge +1 lies 0.55 eV higher. No negative state was found to be stable in the gap.", "Counting from the valence-band top, the study from r²SCAN's energies, in the same gap, has (+4/+2) at 1.07 eV; (+2/0) at 1.46 eV.", "At a charge of 0, it has 4 In at 2.36 to 2.49 Å and 1 O at 2.85 Å, where O had 4 In at 2.14 to 2.22 Å and 1 O at 2.96 Å. At a charge of +2, it has 1 O at 1.65 Å, where O had 4 In at 2.14 to 2.22 Å, and lies 1.0 Å off the site. At a charge of +4, it has 2 O at 1.58 Å, where O had 4 In at 2.14 to 2.22 Å, and lies 1.9 Å off the site, and one In atom has moved 1.4 Å away from the defect's site.", "The defect's own relaxation in HSE06 gained 0.06 eV at +4, 0.11 eV at +3, 0.05 eV at +2, 0.02 eV at +1 and 0.01 eV at 0.", "HSE06 often makes so wide a gap too narrow, by a few tenths of an eV or, in the widest, by over 2 eV, so levels may lie further from one edge or both than is given, and one just inside the true gap may be missed."]}, "run_times": {"this_property": ["Our DFT code, r²SCAN single point (40 atoms, 3×3×3 k-mesh): 7 s on 4 vCPUs (AMD EPYC).", "Our DFT code, HSE06 single point with band energies (40 atoms, 3×3×3 k-mesh, bands at 4 k-points): 1.7 min on 32 vCPUs (AMD EPYC).", "Our DFT code, r²SCAN single point with band energies (40 atoms, 32 k-points, bands at 4 k-points): 18 s on 4 vCPUs (AMD EPYC).", "Our DFT code, r²SCAN DFPT Γ-point phonons, permittivity and Born charges with their ground state (40 atoms, 3×3×3 k-mesh, 3×3×3 k-mesh for the density and further k-points of its own for the field's response): 2.6 min on 16 vCPUs (AMD EPYC).", "pydefect, finite-size charge corrections, 65 runs: 1 to 6 s each on 4 vCPUs, summing to 2.4 min.", "Its runs, timed or not, include those on the perfect crystal, and the semilocal search for the defect's structures."]}}